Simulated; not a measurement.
{"material": "amorphous P₀.₈Ta₀.₂O₂.₅ on GaN", "family": "amorphous insulators on GaN and silicon carbide", "design": {"channel": "GaN", "host": "P", "guest": "Ta", "share": 0.2, "nitrogen": 0}, "what": "one periodic stack of amorphous P₀.₈Ta₀.₂O₂.₅ and GaN(0001), with two interfaces", "formula": "Ga120Ta6H18N120O84P24", "method": "Quenched from the melt with the learned potential PET-MAD, and partly relaxed in r²SCAN with the channel's inner planes held. The barriers use this stack's line-up, HSE06 edges for the channel, and dielectric-dependent PBE0 edges for the vibrating glass. The channel is two mirrored halves, whose backs are capped with hydrogen and face each other across a gap.", "check_against_measurements": {"summary": "Barriers for holes were compared with 18 photoemission values from three groups, mostly of simple oxides on GaN. A change of insulator within one group's values was 0.63 eV off, against 1.03 eV for predicting no change, but among the metal oxides alone it was hardly better than predicting no change. Barriers for electrons failed the same check (1.6 eV off, no better than no change), and oxynitrides, the interface's own dipole and the other properties are unchecked.", "properties": {"barrier for holes": {"bar": "missed, with an error in a change of 0.63 eV, where 0.5 was allowed and predicting no change gives 1.03", "least_change_taken_as_resolved": "0.65 eV"}}, "failed": {"barrier for electrons": "an error in a change of 1.63 eV, against a bar of 0.50 and 1.60 for predicting no change"}}, "known_limit": "Against 12 measured cases on GaN and SiC, ten of this method's conduction edges were within about 0.8 eV, as often high as low. MgO's was about 3 eV too low, and that of an oxide of Al and Ti 1.5 eV too high. So a change in the barrier for electrons between insulators was no better than predicting none.", "caveats": ["By our own rule, a cell is partly crystallised if its cations' strongest Bragg peak is over half a perfect crystal's. Glassy ones have 0.15 to 0.4 of it, and some lie between.", "The hybrid's gaps of these glasses can miss those of real films by about 2 eV either way. Silica's is 9.9 eV against a measured 8.9 (Afanas'ev and Stesmans, 2000), and MgO's barriers on GaN are 2.3 eV for holes and 0.1 for electrons, against a measured 1.2 and 2.8 (Supardan and colleagues, 2019)."], "quench_ps": 13.8, "partly_crystallised": false, "strongest_bragg_peak_of_the_cations": 0.315, "barriers_ev": {"electrons": 3.361, "holes": 0.847}, "r2scan_gap_at_one_k_point_ev": 1.424, "largest_force_left_ev_angstrom": 0.141, "structure_from_learned_potential": {"lattice_angstrom": [[9.567, 5.524, 0.0], [-9.567, 5.524, 0.0], [0.0, 0.0, 47.966]], "sites_fractional": [["Ga", 0.0002, 0.4952, 0.5839], ["Ga", 0.1686, 0.8265, 0.5831], ["Ga", 0.0002, 0.0007, 0.5832], ["Ga", 0.1648, 0.3315, 0.5824], ["Ga", 0.3377, 0.6641, 0.5843], ["Ga", 0.3259, 0.1594, 0.5865], ["Ga", 0.5069, 0.5009, 0.5873], ["Ga", 0.6667, 0.8322, 0.5844], ["Ga", 0.5004, 0.008, 0.585], ["Ga", 0.6693, 0.3335, 0.5878], ["Ga", 0.8361, 0.6675, 0.5825], ["Ga", 0.8354, 0.1673, 0.5826], ["N", 0.1692, 0.6596, 0.5709], ["N", 0.3299, 0.9975, 0.5713], ["N", 0.1667, 0.166, 0.5705], ["N", 0.3388, 0.4964, 0.5721], ["N", 0.5009, 0.8388, 0.5722], ["N", 0.4979, 0.3282, 0.5744], ["N", 0.6666, 0.6663, 0.571], ["N", 0.8315, 0.9974, 0.5713], ["N", 0.6694, 0.1708, 0.5716], ["N", 0.8346, 0.4982, 0.5713], ["N", 0.004, 0.8337, 0.5714], ["N", 0.0003, 0.3321, 0.5689], ["Ga", 0.1669, 0.665, 0.5304], ["Ga", 0.3331, 0.0003, 0.5308], ["Ga", 0.1674, 0.1668, 0.5304], ["Ga", 0.3347, 0.4994, 0.531], ["Ga", 0.5001, 0.8346, 0.5311], ["Ga", 0.4998, 0.3326, 0.5323], ["Ga", 0.6658, 0.6661, 0.5306], ["Ga", 0.8328, 0.9995, 0.5305], ["Ga", 0.667, 0.168, 0.5309], ["Ga", 0.8332, 0.4986, 0.5308], ["Ga", 0.0007, 0.8334, 0.5304], ["Ga", 0.0001, 0.3335, 0.5295], ["N", 0.0, 0.5, 0.5175], ["N", 0.1667, 0.8333, 0.5175], ["N", 0.0, 0.0, 0.5175], ["N", 0.1667, 0.3333, 0.5175], ["N", 0.3333, 0.6667, 0.5175], ["N", 0.3333, 0.1667, 0.5175], ["N", 0.5, 0.5, 0.5175], ["N", 0.6667, 0.8333, 0.5175], ["N", 0.5, 0.0, 0.5175], ["N", 0.6667, 0.3333, 0.5175], ["N", 0.8333, 0.6667, 0.5175], ["N", 0.8333, 0.1667, 0.5175], ["Ga", 0.0, 0.5, 0.4766], ["Ga", 0.1667, 0.8333, 0.4766], ["Ga", 0.0, 0.0, 0.4766], ["Ga", 0.1667, 0.3333, 0.4766], ["Ga", 0.3333, 0.6667, 0.4766], ["Ga", 0.3333, 0.1667, 0.4766], ["Ga", 0.5, 0.5, 0.4766], ["Ga", 0.6667, 0.8333, 0.4766], ["Ga", 0.5, 0.0, 0.4766], ["Ga", 0.6667, 0.3333, 0.4766], ["Ga", 0.8333, 0.6667, 0.4766], ["Ga", 0.8333, 0.1667, 0.4766], ["N", 0.1667, 0.6667, 0.4633], ["N", 0.3333, 1.0, 0.4633], ["N", 0.1667, 0.1667, 0.4633], ["N", 0.3333, 0.5, 0.4633], ["N", 0.5, 0.8333, 0.4633], ["N", 0.5, 0.3333, 0.4633], ["N", 0.6667, 0.6667, 0.4633], ["N", 0.8333, 1.0, 0.4633], ["N", 0.6667, 0.1667, 0.4633], ["N", 0.8333, 0.5, 0.4633], ["N", 0.0, 0.8333, 0.4633], ["N", 1.0, 0.3333, 0.4633], ["Ga", 0.1667, 0.6667, 0.4225], ["Ga", 0.3333, 1.0, 0.4225], ["Ga", 0.1667, 0.1667, 0.4225], ["Ga", 0.3333, 0.5, 0.4225], ["Ga", 0.5, 0.8333, 0.4225], ["Ga", 0.5, 0.3333, 0.4225], ["Ga", 0.6667, 0.6667, 0.4225], ["Ga", 0.8333, 1.0, 0.4225], ["Ga", 0.6667, 0.1667, 0.4225], ["Ga", 0.8333, 0.5, 0.4225], ["Ga", 0.0, 0.8333, 0.4225], ["Ga", 1.0, 0.3333, 0.4225], ["N", 0.0, 0.5, 0.4092], ["N", 0.1667, 0.8333, 0.4092], ["N", 0.0, 0.0, 0.4092], ["N", 0.1667, 0.3333, 0.4092], ["N", 0.3333, 0.6667, 0.4092], ["N", 0.3333, 0.1667, 0.4092], ["N", 0.5, 0.5, 0.4092], ["N", 0.6667, 0.8333, 0.4092], ["N", 0.5, 0.0, 0.4092], ["N", 0.6667, 0.3333, 0.4092], ["N", 0.8333, 0.6667, 0.4092], ["N", 0.8333, 0.1667, 0.4092], ["Ga", 0.0, 0.5, 0.3684], ["Ga", 0.1667, 0.8333, 0.3684], ["Ga", 0.0, 0.0, 0.3684], ["Ga", 0.1667, 0.3333, 0.3684], ["Ga", 0.3333, 0.6667, 0.3684], ["Ga", 0.3333, 0.1667, 0.3684], ["Ga", 0.5, 0.5, 0.3684], ["Ga", 0.6667, 0.8333, 0.3684], ["Ga", 0.5, 0.0, 0.3684], ["Ga", 0.6667, 0.3333, 0.3684], ["Ga", 0.8333, 0.6667, 0.3684], ["Ga", 0.8333, 0.1667, 0.3684], ["N", 0.1667, 0.6667, 0.355], ["N", 0.3333, 1.0, 0.355], ["N", 0.1667, 0.1667, 0.355], ["N", 0.3333, 0.5, 0.355], ["N", 0.5, 0.8333, 0.355], ["N", 0.5, 0.3333, 0.355], ["N", 0.6667, 0.6667, 0.355], ["N", 0.8333, 1.0, 0.355], ["N", 0.6667, 0.1667, 0.355], ["N", 0.8333, 0.5, 0.355], ["N", 0.0, 0.8333, 0.355], ["N", 1.0, 0.3333, 0.355], ["H", 0.3333, 1.0, 0.3338], ["H", 0.1667, 0.1667, 0.3338], ["H", 0.3333, 0.5, 0.3338], ["H", 0.5, 0.8333, 0.3338], ["H", 0.6667, 0.6667, 0.3338], ["H", 0.6667, 0.1667, 0.3338], ["H", 0.8333, 0.5, 0.3338], ["H", 0.0, 0.8333, 0.3338], ["H", 1.0, 0.3333, 0.3338], ["Ga", 0.9982, 0.5005, 0.0016], ["Ga", 0.1705, 0.8323, 0.9991], ["Ga", 0.0062, 0.9949, 0.999], ["Ga", 0.1639, 0.3301, 0.9994], ["Ga", 0.3302, 0.6625, 0.0028], ["Ga", 0.3403, 0.1733, 0.9971], ["Ga", 0.4997, 0.4992, 0.0029], ["Ga", 0.6602, 0.8338, 0.9983], ["Ga", 0.5013, 0.0012, 0.0005], ["Ga", 0.6658, 0.3323, 0.003], ["Ga", 0.827, 0.6624, 0.9988], ["Ga", 0.8327, 0.1675, 0.0002], ["N", 0.1645, 0.6659, 0.0144], ["N", 0.3336, 0.004, 0.0116], ["N", 0.1697, 0.1656, 0.0118], ["N", 0.3292, 0.4949, 0.0137], ["N", 0.496, 0.8322, 0.0141], ["N", 0.4982, 0.3315, 0.0154], ["N", 0.6653, 0.6713, 0.0131], ["N", 0.8362, 0.9978, 0.0109], ["N", 0.6678, 0.1659, 0.0143], ["N", 0.8326, 0.501, 0.014], ["N", 0.9996, 0.826, 0.0125], ["N", 0.0005, 0.3343, 0.0134], ["Ga", 0.1661, 0.667, 0.0547], ["Ga", 0.3334, 0.0013, 0.0533], ["Ga", 0.168, 0.1666, 0.0533], ["Ga", 0.3324, 0.4987, 0.0545], ["Ga", 0.5001, 0.8336, 0.0545], ["Ga", 0.4989, 0.3321, 0.055], ["Ga", 0.6672, 0.6681, 0.0539], ["Ga", 0.8339, 0.9992, 0.0531], ["Ga", 0.667, 0.1665, 0.0547], ["Ga", 0.8334, 0.5009, 0.0544], ["Ga", 0.9999, 0.8318, 0.0535], ["Ga", 0.0004, 0.3336, 0.0542], ["N", 0.0, 0.5, 0.0675], ["N", 0.1667, 0.8333, 0.0675], ["N", 0.0, 0.0, 0.0675], ["N", 0.1667, 0.3333, 0.0675], ["N", 0.3333, 0.6667, 0.0675], ["N", 0.3333, 0.1667, 0.0675], ["N", 0.5, 0.5, 0.0675], ["N", 0.6667, 0.8333, 0.0675], ["N", 0.5, 0.0, 0.0675], ["N", 0.6667, 0.3333, 0.0675], ["N", 0.8333, 0.6667, 0.0675], ["N", 0.8333, 0.1667, 0.0675], ["Ga", 0.0, 0.5, 0.1083], ["Ga", 0.1667, 0.8333, 0.1083], ["Ga", 0.0, 0.0, 0.1083], ["Ga", 0.1667, 0.3333, 0.1083], ["Ga", 0.3333, 0.6667, 0.1083], ["Ga", 0.3333, 0.1667, 0.1083], ["Ga", 0.5, 0.5, 0.1083], ["Ga", 0.6667, 0.8333, 0.1083], ["Ga", 0.5, 0.0, 0.1083], ["Ga", 0.6667, 0.3333, 0.1083], ["Ga", 0.8333, 0.6667, 0.1083], ["Ga", 0.8333, 0.1667, 0.1083], ["N", 0.1667, 0.6667, 0.1216], ["N", 0.3333, 1.0, 0.1216], ["N", 0.1667, 0.1667, 0.1216], ["N", 0.3333, 0.5, 0.1216], ["N", 0.5, 0.8333, 0.1216], ["N", 0.5, 0.3333, 0.1216], ["N", 0.6667, 0.6667, 0.1216], ["N", 0.8333, 1.0, 0.1216], ["N", 0.6667, 0.1667, 0.1216], ["N", 0.8333, 0.5, 0.1216], ["N", 0.0, 0.8333, 0.1216], ["N", 1.0, 0.3333, 0.1216], ["Ga", 0.1667, 0.6667, 0.1624], ["Ga", 0.3333, 1.0, 0.1624], ["Ga", 0.1667, 0.1667, 0.1624], ["Ga", 0.3333, 0.5, 0.1624], ["Ga", 0.5, 0.8333, 0.1624], ["Ga", 0.5, 0.3333, 0.1624], ["Ga", 0.6667, 0.6667, 0.1624], ["Ga", 0.8333, 1.0, 0.1624], ["Ga", 0.6667, 0.1667, 0.1624], ["Ga", 0.8333, 0.5, 0.1624], ["Ga", 0.0, 0.8333, 0.1624], ["Ga", 1.0, 0.3333, 0.1624], ["N", 0.0, 0.5, 0.1758], ["N", 0.1667, 0.8333, 0.1758], ["N", 0.0, 0.0, 0.1758], ["N", 0.1667, 0.3333, 0.1758], ["N", 0.3333, 0.6667, 0.1758], ["N", 0.3333, 0.1667, 0.1758], ["N", 0.5, 0.5, 0.1758], ["N", 0.6667, 0.8333, 0.1758], ["N", 0.5, 0.0, 0.1758], ["N", 0.6667, 0.3333, 0.1758], ["N", 0.8333, 0.6667, 0.1758], ["N", 0.8333, 0.1667, 0.1758], ["Ga", 0.0, 0.5, 0.2166], ["Ga", 0.1667, 0.8333, 0.2166], ["Ga", 0.0, 0.0, 0.2166], ["Ga", 0.1667, 0.3333, 0.2166], ["Ga", 0.3333, 0.6667, 0.2166], ["Ga", 0.3333, 0.1667, 0.2166], ["Ga", 0.5, 0.5, 0.2166], ["Ga", 0.6667, 0.8333, 0.2166], ["Ga", 0.5, 0.0, 0.2166], ["Ga", 0.6667, 0.3333, 0.2166], ["Ga", 0.8333, 0.6667, 0.2166], ["Ga", 0.8333, 0.1667, 0.2166], ["N", 0.1667, 0.6667, 0.2299], ["N", 0.3333, 1.0, 0.2299], ["N", 0.1667, 0.1667, 0.2299], ["N", 0.3333, 0.5, 0.2299], ["N", 0.5, 0.8333, 0.2299], ["N", 0.5, 0.3333, 0.2299], ["N", 0.6667, 0.6667, 0.2299], ["N", 0.8333, 1.0, 0.2299], ["N", 0.6667, 0.1667, 0.2299], ["N", 0.8333, 0.5, 0.2299], ["N", 0.0, 0.8333, 0.2299], ["N", 1.0, 0.3333, 0.2299], ["H", 0.3333, 1.0, 0.2512], ["H", 0.1667, 0.1667, 0.2512], ["H", 0.3333, 0.5, 0.2512], ["H", 0.5, 0.8333, 0.2512], ["H", 0.6667, 0.6667, 0.2512], ["H", 0.6667, 0.1667, 0.2512], ["H", 0.8333, 0.5, 0.2512], ["H", 0.0, 0.8333, 0.2512], ["H", 1.0, 0.3333, 0.2512], ["O", 0.3486, 0.687, 0.7304], ["P", 0.5284, 0.3631, 0.9527], ["O", 0.9932, 0.3906, 0.9201], ["O", 0.0039, 0.4611, 0.6222], ["Ta", 0.7635, 0.6184, 0.9229], ["O", 0.7928, 0.6498, 0.9612], ["O", 0.5002, 0.4763, 0.9652], ["P", 0.0201, 0.9559, 0.9336], ["O", 0.3051, 0.4369, 0.6707], ["O", 0.5678, 0.5188, 0.6256], ["O", 0.8376, 0.497, 0.7082], ["O", 0.4609, 0.3974, 0.748], ["P", 0.2162, 0.7144, 0.7997], ["O", 0.2299, 0.8233, 0.962], ["O", 0.1596, 0.6459, 0.924], ["O", 0.9972, 0.3106, 0.6632], ["O", 0.1222, 0.0838, 0.7639], ["P", 0.0035, 0.5236, 0.9316], ["O", 0.156, 0.7868, 0.7815], ["O", 0.1251, 0.1522, 0.663], ["O", 0.1013, 0.0744, 0.8644], ["O", 0.6159, 0.8411, 0.961], ["P", 0.1881, 0.1086, 0.7361], ["Ta", 0.9851, 0.2236, 0.9365], ["O", 0.3888, 0.5502, 0.8262], ["O", 0.5503, 0.8214, 0.8287], ["O", 0.2624, 0.7041, 0.6747], ["P", 0.9935, 0.322, 0.6314], ["O", 0.3575, 0.9785, 0.6616], ["O", 0.5065, 0.7192, 0.6676], ["O", 0.3827, 0.7377, 0.8605], ["P", 0.5744, 0.932, 0.943], ["O", 0.5598, 0.0391, 0.8254], ["O", 0.6509, 0.8106, 0.6232], ["O", 0.6001, 0.265, 0.7556], ["O", 0.9504, 0.8111, 0.922], ["Ta", 0.3388, 0.606, 0.6944], ["O", 0.9952, 0.6548, 0.6685], ["O", 0.3386, 0.719, 0.7803], ["O", 0.7876, 0.8827, 0.8695], ["O", 0.1562, 0.4598, 0.706], ["P", 0.4498, 0.88, 0.8399], ["O", 0.0747, 0.971, 0.9638], ["O", 0.9012, 0.7555, 0.7002], ["O", 0.6251, 0.1088, 0.6658], ["O", 0.1493, 0.0458, 0.9142], ["O", 0.9262, 0.0221, 0.9344], ["P", 0.2764, 0.734, 0.9463], ["P", 0.5042, 0.0343, 0.6479], ["O", 0.2592, 0.1221, 0.6234], ["P", 0.9444, 0.8708, 0.7239], ["O", 0.2934, 0.6309, 0.9647], ["P", 0.4629, 0.6694, 0.8445], ["P", 0.3316, 0.161, 0.8143], ["O", 0.5342, 0.0166, 0.9629], ["O", 0.0216, 0.2272, 0.8381], ["O", 0.6541, 0.2355, 0.8653], ["O", 0.8475, 0.1896, 0.9625], ["Ta", 0.1428, 0.3063, 0.6865], ["O", 0.6508, 0.3515, 0.9656], ["P", 0.5448, 0.5611, 0.74], ["P", 0.5102, 0.7615, 0.6376], ["O", 0.347, 0.1475, 0.7394], ["P", 0.8677, 0.6069, 0.6884], ["O", 0.5029, 0.0979, 0.6188], ["P", 0.4718, 0.2683, 0.7578], ["P", 0.0766, 0.1338, 0.8352], ["O", 0.09, 0.2287, 0.9019], ["P", 0.333, 0.6087, 0.7593], ["O", 0.663, 0.006, 0.9193], ["O", 0.9903, 0.522, 0.963], ["O", 0.1843, 0.7825, 0.62], ["O", 0.188, 0.2237, 0.7182], ["O", 0.6949, 0.6223, 0.7401], ["O", 0.4357, 0.9768, 0.8644], ["O", 0.0128, 0.0098, 0.8154], ["O", 0.8823, 0.9577, 0.7184], ["O", 0.946, 0.8149, 0.7528], ["O", 0.6706, 0.7237, 0.9133], ["P", 0.5406, 0.1266, 0.8495], ["O", 0.2451, 0.0116, 0.8066], ["O", 0.4822, 0.8868, 0.6346], ["O", 0.393, 0.2211, 0.9581], ["O", 0.2208, 0.465, 0.761], ["O", 0.1246, 0.5831, 0.8132], ["O", 0.323, 0.8386, 0.8201], ["O", 0.5906, 0.427, 0.9238], ["O", 0.9003, 0.5507, 0.9166], ["Ta", 0.1804, 0.8006, 0.6572], ["O", 0.8322, 0.6603, 0.6208], ["O", 0.1238, 0.3197, 0.62], ["O", 0.7349, 0.5612, 0.6667], ["O", 0.2458, 0.2249, 0.8254], ["O", 0.7045, 0.3962, 0.6254], ["O", 0.9195, 0.7415, 0.8094], ["O", 0.5575, 0.6512, 0.8663], ["O", 0.4731, 0.5587, 0.7123], ["O", 0.1012, 0.9242, 0.6562], ["O", 0.8574, 0.1973, 0.6205], ["P", 0.1228, 0.0544, 0.6404], ["O", 0.4126, 0.2545, 0.7887], ["O", 0.4459, 0.1866, 0.8362], ["Ta", 0.0413, 0.8778, 0.7901], ["P", 0.7086, 0.7421, 0.8808], ["O", 0.9958, 0.0079, 0.6213], ["O", 0.1191, 0.97, 0.7179], ["O", 0.3282, 0.2582, 0.8877], ["O", 0.3878, 0.6462, 0.6208], ["P", 0.1789, 0.1664, 0.8913], ["O", 0.4133, 0.8197, 0.9298], ["P", 0.7083, 0.5317, 0.6345], ["O", 0.1302, 0.2957, 0.961], ["O", 0.7704, 0.6418, 0.881], ["O", 0.4868, 0.6271, 0.7622]]}, "structure_after_r2scan": {"lattice_angstrom": [[9.567, 5.524, 0.0], [-9.567, 5.524, 0.0], [0.0, 0.0, 47.966]], "sites_fractional": [["Ga", 0.9999, 0.4971, 0.5837], ["Ga", 0.1682, 0.8281, 0.5833], ["Ga", 0.0011, 0.002, 0.5839], ["Ga", 0.1657, 0.3337, 0.5831], ["Ga", 0.3382, 0.6674, 0.5849], ["Ga", 0.3272, 0.1611, 0.5874], ["Ga", 0.5075, 0.5014, 0.5874], ["Ga", 0.6667, 0.8325, 0.5845], ["Ga", 0.5004, 0.0098, 0.585], ["Ga", 0.6684, 0.3339, 0.588], ["Ga", 0.8359, 0.6681, 0.5828], ["Ga", 0.836, 0.1686, 0.5829], ["N", 0.1695, 0.6616, 0.5711], ["N", 0.3296, 0.9991, 0.5714], ["N", 0.1675, 0.168, 0.5711], ["N", 0.3398, 0.4998, 0.5728], ["N", 0.5016, 0.8407, 0.5722], ["N", 0.4978, 0.329, 0.5742], ["N", 0.6669, 0.6668, 0.571], ["N", 0.8325, 0.9986, 0.5717], ["N", 0.6702, 0.1718, 0.5717], ["N", 0.8343, 0.4992, 0.5712], ["N", 0.0035, 0.8347, 0.5716], ["N", 0.0011, 0.3337, 0.5691], ["Ga", 0.167, 0.6654, 0.5305], ["Ga", 0.333, 0.0007, 0.5309], ["Ga", 0.1675, 0.1671, 0.5308], ["Ga", 0.3349, 0.4999, 0.5314], ["Ga", 0.5002, 0.835, 0.5312], ["Ga", 0.4996, 0.3325, 0.5323], ["Ga", 0.6659, 0.6661, 0.5307], ["Ga", 0.833, 0.9997, 0.5307], ["Ga", 0.6672, 0.1683, 0.531], ["Ga", 0.833, 0.4989, 0.5309], ["Ga", 0.0005, 0.8336, 0.5306], ["Ga", 0.0003, 0.3336, 0.5297], ["N", 0.0, 0.5, 0.5175], ["N", 0.1667, 0.8333, 0.5175], ["N", 0.0, 0.0, 0.5175], ["N", 0.1667, 0.3333, 0.5175], ["N", 0.3333, 0.6667, 0.5175], ["N", 0.3333, 0.1667, 0.5175], ["N", 0.5, 0.5, 0.5175], ["N", 0.6667, 0.8333, 0.5175], ["N", 0.5, 0.0, 0.5175], ["N", 0.6667, 0.3333, 0.5175], ["N", 0.8333, 0.6667, 0.5175], ["N", 0.8333, 0.1667, 0.5175], ["Ga", 0.0, 0.5, 0.4766], ["Ga", 0.1667, 0.8333, 0.4766], ["Ga", 0.0, 0.0, 0.4766], ["Ga", 0.1667, 0.3333, 0.4766], ["Ga", 0.3333, 0.6667, 0.4766], ["Ga", 0.3333, 0.1667, 0.4766], ["Ga", 0.5, 0.5, 0.4766], ["Ga", 0.6667, 0.8333, 0.4766], ["Ga", 0.5, 0.0, 0.4766], ["Ga", 0.6667, 0.3333, 0.4766], ["Ga", 0.8333, 0.6667, 0.4766], ["Ga", 0.8333, 0.1667, 0.4766], ["N", 0.1667, 0.6667, 0.4633], ["N", 0.3333, 1.0, 0.4633], ["N", 0.1667, 0.1667, 0.4633], ["N", 0.3333, 0.5, 0.4633], ["N", 0.5, 0.8333, 0.4633], ["N", 0.5, 0.3333, 0.4633], ["N", 0.6667, 0.6667, 0.4633], ["N", 0.8333, 1.0, 0.4633], ["N", 0.6667, 0.1667, 0.4633], ["N", 0.8333, 0.5, 0.4633], ["N", 0.0, 0.8333, 0.4633], ["N", 1.0, 0.3333, 0.4633], ["Ga", 0.1667, 0.6667, 0.4225], ["Ga", 0.3333, 1.0, 0.4225], ["Ga", 0.1667, 0.1667, 0.4225], ["Ga", 0.3333, 0.5, 0.4225], ["Ga", 0.5, 0.8333, 0.4225], ["Ga", 0.5, 0.3333, 0.4225], ["Ga", 0.6667, 0.6667, 0.4225], ["Ga", 0.8333, 1.0, 0.4225], ["Ga", 0.6667, 0.1667, 0.4225], ["Ga", 0.8333, 0.5, 0.4225], ["Ga", 0.0, 0.8333, 0.4225], ["Ga", 1.0, 0.3333, 0.4225], ["N", 0.0, 0.5, 0.4092], ["N", 0.1667, 0.8333, 0.4092], ["N", 0.0, 0.0, 0.4092], ["N", 0.1667, 0.3333, 0.4092], ["N", 0.3333, 0.6667, 0.4092], ["N", 0.3333, 0.1667, 0.4092], ["N", 0.5, 0.5, 0.4092], ["N", 0.6667, 0.8333, 0.4092], ["N", 0.5, 0.0, 0.4092], ["N", 0.6667, 0.3333, 0.4092], ["N", 0.8333, 0.6667, 0.4092], ["N", 0.8333, 0.1667, 0.4092], ["Ga", 0.0, 0.5, 0.3684], ["Ga", 0.1667, 0.8333, 0.3684], ["Ga", 0.0, 0.0, 0.3684], ["Ga", 0.1667, 0.3333, 0.3684], ["Ga", 0.3333, 0.6667, 0.3684], ["Ga", 0.3333, 0.1667, 0.3684], ["Ga", 0.5, 0.5, 0.3684], ["Ga", 0.6667, 0.8333, 0.3684], ["Ga", 0.5, 0.0, 0.3684], ["Ga", 0.6667, 0.3333, 0.3684], ["Ga", 0.8333, 0.6667, 0.3684], ["Ga", 0.8333, 0.1667, 0.3684], ["N", 0.1667, 0.6667, 0.355], ["N", 0.3333, 1.0, 0.355], ["N", 0.1667, 0.1667, 0.355], ["N", 0.3333, 0.5, 0.355], ["N", 0.5, 0.8333, 0.355], ["N", 0.5, 0.3333, 0.355], ["N", 0.6667, 0.6667, 0.355], ["N", 0.8333, 1.0, 0.355], ["N", 0.6667, 0.1667, 0.355], ["N", 0.8333, 0.5, 0.355], ["N", 0.0, 0.8333, 0.355], ["N", 1.0, 0.3333, 0.355], ["H", 0.3333, 1.0, 0.3338], ["H", 0.1667, 0.1667, 0.3338], ["H", 0.3333, 0.5, 0.3338], ["H", 0.5, 0.8333, 0.3338], ["H", 0.6667, 0.6667, 0.3338], ["H", 0.6667, 0.1667, 0.3338], ["H", 0.8333, 0.5, 0.3338], ["H", 0.0, 0.8333, 0.3338], ["H", 1.0, 0.3333, 0.3338], ["Ga", 0.998, 0.5015, 0.0014], ["Ga", 0.1704, 0.8333, 0.999], ["Ga", 0.0074, 0.9961, 0.999], ["Ga", 0.1631, 0.3306, 0.9993], ["Ga", 0.3298, 0.6632, 0.0027], ["Ga", 0.3397, 0.1738, 0.9969], ["Ga", 0.4993, 0.4998, 0.0028], ["Ga", 0.66, 0.8349, 0.9985], ["Ga", 0.5011, 0.0018, 0.0005], ["Ga", 0.6654, 0.3328, 0.0028], ["Ga", 0.8272, 0.6632, 0.999], ["Ga", 0.8329, 0.1682, 0.0001], ["N", 0.1643, 0.6667, 0.0144], ["N", 0.3336, 0.0047, 0.0117], ["N", 0.17, 0.1669, 0.0121], ["N", 0.329, 0.4957, 0.0136], ["N", 0.4955, 0.8327, 0.0142], ["N", 0.4981, 0.3322, 0.0154], ["N", 0.665, 0.672, 0.0132], ["N", 0.8367, 0.9984, 0.011], ["N", 0.6677, 0.1666, 0.0143], ["N", 0.8323, 0.5012, 0.014], ["N", 0.9998, 0.8268, 0.0126], ["N", 0.0003, 0.3355, 0.0135], ["Ga", 0.166, 0.6671, 0.0545], ["Ga", 0.3333, 0.0015, 0.0532], ["Ga", 0.1681, 0.1669, 0.0532], ["Ga", 0.3322, 0.4987, 0.0543], ["Ga", 0.4999, 0.8336, 0.0544], ["Ga", 0.4988, 0.3321, 0.0549], ["Ga", 0.6671, 0.6682, 0.0539], ["Ga", 0.834, 0.9993, 0.053], ["Ga", 0.6669, 0.1666, 0.0545], ["Ga", 0.8334, 0.5008, 0.0543], ["Ga", 0.9999, 0.8318, 0.0535], ["Ga", 0.0004, 0.3338, 0.054], ["N", 0.0, 0.5, 0.0675], ["N", 0.1667, 0.8333, 0.0675], ["N", 0.0, 0.0, 0.0675], ["N", 0.1667, 0.3333, 0.0675], ["N", 0.3333, 0.6667, 0.0675], ["N", 0.3333, 0.1667, 0.0675], ["N", 0.5, 0.5, 0.0675], ["N", 0.6667, 0.8333, 0.0675], ["N", 0.5, 0.0, 0.0675], ["N", 0.6667, 0.3333, 0.0675], ["N", 0.8333, 0.6667, 0.0675], ["N", 0.8333, 0.1667, 0.0675], ["Ga", 0.0, 0.5, 0.1083], ["Ga", 0.1667, 0.8333, 0.1083], ["Ga", 0.0, 0.0, 0.1083], ["Ga", 0.1667, 0.3333, 0.1083], ["Ga", 0.3333, 0.6667, 0.1083], ["Ga", 0.3333, 0.1667, 0.1083], ["Ga", 0.5, 0.5, 0.1083], ["Ga", 0.6667, 0.8333, 0.1083], ["Ga", 0.5, 0.0, 0.1083], ["Ga", 0.6667, 0.3333, 0.1083], ["Ga", 0.8333, 0.6667, 0.1083], ["Ga", 0.8333, 0.1667, 0.1083], ["N", 0.1667, 0.6667, 0.1216], ["N", 0.3333, 1.0, 0.1216], ["N", 0.1667, 0.1667, 0.1216], ["N", 0.3333, 0.5, 0.1216], ["N", 0.5, 0.8333, 0.1216], ["N", 0.5, 0.3333, 0.1216], ["N", 0.6667, 0.6667, 0.1216], ["N", 0.8333, 1.0, 0.1216], ["N", 0.6667, 0.1667, 0.1216], ["N", 0.8333, 0.5, 0.1216], ["N", 0.0, 0.8333, 0.1216], ["N", 1.0, 0.3333, 0.1216], ["Ga", 0.1667, 0.6667, 0.1624], ["Ga", 0.3333, 1.0, 0.1624], ["Ga", 0.1667, 0.1667, 0.1624], ["Ga", 0.3333, 0.5, 0.1624], ["Ga", 0.5, 0.8333, 0.1624], ["Ga", 0.5, 0.3333, 0.1624], ["Ga", 0.6667, 0.6667, 0.1624], ["Ga", 0.8333, 1.0, 0.1624], ["Ga", 0.6667, 0.1667, 0.1624], ["Ga", 0.8333, 0.5, 0.1624], ["Ga", 0.0, 0.8333, 0.1624], ["Ga", 1.0, 0.3333, 0.1624], ["N", 0.0, 0.5, 0.1758], ["N", 0.1667, 0.8333, 0.1758], ["N", 0.0, 0.0, 0.1758], ["N", 0.1667, 0.3333, 0.1758], ["N", 0.3333, 0.6667, 0.1758], ["N", 0.3333, 0.1667, 0.1758], ["N", 0.5, 0.5, 0.1758], ["N", 0.6667, 0.8333, 0.1758], ["N", 0.5, 0.0, 0.1758], ["N", 0.6667, 0.3333, 0.1758], ["N", 0.8333, 0.6667, 0.1758], ["N", 0.8333, 0.1667, 0.1758], ["Ga", 0.0, 0.5, 0.2166], ["Ga", 0.1667, 0.8333, 0.2166], ["Ga", 0.0, 0.0, 0.2166], ["Ga", 0.1667, 0.3333, 0.2166], ["Ga", 0.3333, 0.6667, 0.2166], ["Ga", 0.3333, 0.1667, 0.2166], ["Ga", 0.5, 0.5, 0.2166], ["Ga", 0.6667, 0.8333, 0.2166], ["Ga", 0.5, 0.0, 0.2166], ["Ga", 0.6667, 0.3333, 0.2166], ["Ga", 0.8333, 0.6667, 0.2166], ["Ga", 0.8333, 0.1667, 0.2166], ["N", 0.1667, 0.6667, 0.2299], ["N", 0.3333, 1.0, 0.2299], ["N", 0.1667, 0.1667, 0.2299], ["N", 0.3333, 0.5, 0.2299], ["N", 0.5, 0.8333, 0.2299], ["N", 0.5, 0.3333, 0.2299], ["N", 0.6667, 0.6667, 0.2299], ["N", 0.8333, 1.0, 0.2299], ["N", 0.6667, 0.1667, 0.2299], ["N", 0.8333, 0.5, 0.2299], ["N", 0.0, 0.8333, 0.2299], ["N", 1.0, 0.3333, 0.2299], ["H", 0.3333, 1.0, 0.2512], ["H", 0.1667, 0.1667, 0.2512], ["H", 0.3333, 0.5, 0.2512], ["H", 0.5, 0.8333, 0.2512], ["H", 0.6667, 0.6667, 0.2512], ["H", 0.6667, 0.1667, 0.2512], ["H", 0.8333, 0.5, 0.2512], ["H", 0.0, 0.8333, 0.2512], ["H", 1.0, 0.3333, 0.2512], ["O", 0.353, 0.7023, 0.7299], ["P", 0.5274, 0.3645, 0.9526], ["O", 0.9922, 0.3911, 0.9203], ["O", 0.9998, 0.4663, 0.622], ["Ta", 0.7637, 0.62, 0.9232], ["O", 0.7908, 0.6465, 0.9618], ["O", 0.4983, 0.4766, 0.9653], ["P", 0.0242, 0.9575, 0.9343], ["O", 0.3039, 0.4399, 0.6727], ["O", 0.5641, 0.5173, 0.6258], ["O", 0.8389, 0.4798, 0.705], ["O", 0.4225, 0.3933, 0.7496], ["P", 0.2315, 0.7425, 0.8011], ["O", 0.2302, 0.8234, 0.9621], ["O", 0.1591, 0.6469, 0.9237], ["O", 0.9936, 0.3212, 0.6634], ["O", 0.0895, 0.0784, 0.7664], ["P", 0.0028, 0.5244, 0.9314], ["O", 0.1571, 0.8024, 0.7835], ["O", 0.1215, 0.1623, 0.6634], ["O", 0.1082, 0.0828, 0.8645], ["O", 0.6129, 0.8431, 0.9616], ["P", 0.1463, 0.1007, 0.7378], ["Ta", 0.9815, 0.2218, 0.9363], ["O", 0.4243, 0.5959, 0.8265], ["O", 0.5733, 0.8684, 0.8324], ["O", 0.2639, 0.7112, 0.6743], ["P", 0.9927, 0.3293, 0.6315], ["O", 0.3621, 0.9821, 0.6614], ["O", 0.5096, 0.7284, 0.668], ["O", 0.3884, 0.7676, 0.8601], ["P", 0.5724, 0.9334, 0.9432], ["O", 0.5712, 0.0811, 0.8301], ["O", 0.6489, 0.8042, 0.6229], ["O", 0.5654, 0.262, 0.7493], ["O", 0.9553, 0.8108, 0.9238], ["Ta", 0.3422, 0.6148, 0.6948], ["O", 0.9938, 0.6668, 0.6693], ["O", 0.3457, 0.7441, 0.7795], ["O", 0.8093, 0.907, 0.8749], ["O", 0.1568, 0.4738, 0.7065], ["P", 0.4599, 0.9158, 0.8414], ["O", 0.0817, 0.9752, 0.9645], ["O", 0.8816, 0.7331, 0.7045], ["O", 0.6266, 0.1418, 0.6652], ["O", 0.15, 0.0455, 0.9142], ["O", 0.9285, 0.0215, 0.9359], ["P", 0.2759, 0.7342, 0.9462], ["P", 0.5088, 0.0507, 0.6478], ["O", 0.2626, 0.1352, 0.6246], ["P", 0.9082, 0.8441, 0.7285], ["O", 0.2932, 0.6317, 0.9647], ["P", 0.4833, 0.7117, 0.8458], ["P", 0.3151, 0.1673, 0.815], ["O", 0.5316, 0.0178, 0.963], ["O", 0.0067, 0.2266, 0.8422], ["O", 0.6259, 0.2633, 0.8713], ["O", 0.8446, 0.1888, 0.9626], ["Ta", 0.1346, 0.3164, 0.6875], ["O", 0.6485, 0.3507, 0.9655], ["P", 0.5301, 0.5559, 0.7421], ["P", 0.5144, 0.7725, 0.6381], ["O", 0.3065, 0.1426, 0.7391], ["P", 0.8628, 0.5993, 0.6887], ["O", 0.4981, 0.1038, 0.618], ["P", 0.4389, 0.2628, 0.7558], ["P", 0.0642, 0.137, 0.8367], ["O", 0.0921, 0.2299, 0.9029], ["P", 0.3324, 0.6276, 0.7594], ["O", 0.6625, 0.0073, 0.9196], ["O", 0.9911, 0.5251, 0.9629], ["O", 0.1822, 0.7905, 0.6204], ["O", 0.1409, 0.2145, 0.7203], ["O", 0.6751, 0.5938, 0.7447], ["O", 0.4238, 0.9989, 0.8658], ["O", 0.9937, 0.0103, 0.8178], ["O", 0.8211, 0.9069, 0.7245], ["O", 0.9294, 0.7986, 0.7572], ["O", 0.6793, 0.7355, 0.9164], ["P", 0.5274, 0.1545, 0.8533], ["O", 0.2258, 0.0146, 0.8108], ["O", 0.5146, 0.9141, 0.6355], ["O", 0.3917, 0.2227, 0.9581], ["O", 0.213, 0.488, 0.7618], ["O", 0.1521, 0.617, 0.8173], ["O", 0.3468, 0.8767, 0.8183], ["O", 0.5899, 0.4299, 0.9239], ["O", 0.8992, 0.5513, 0.9166], ["Ta", 0.1806, 0.8073, 0.6578], ["O", 0.8288, 0.6608, 0.6211], ["O", 0.1254, 0.3304, 0.6206], ["O", 0.7307, 0.5586, 0.6668], ["O", 0.2277, 0.2345, 0.8235], ["O", 0.7028, 0.397, 0.6253], ["O", 0.9233, 0.7426, 0.8154], ["O", 0.5657, 0.6922, 0.8703], ["O", 0.4747, 0.5677, 0.7133], ["O", 0.1106, 0.9394, 0.6585], ["O", 0.8591, 0.2009, 0.6208], ["P", 0.1262, 0.0648, 0.6417], ["O", 0.3991, 0.242, 0.7882], ["O", 0.4298, 0.204, 0.8374], ["Ta", 0.0285, 0.8765, 0.7939], ["P", 0.7185, 0.7639, 0.884], ["O", 0.9994, 0.0098, 0.6221], ["O", 0.076, 0.9619, 0.7201], ["O", 0.3317, 0.262, 0.8896], ["O", 0.3828, 0.6647, 0.6223], ["P", 0.1819, 0.1697, 0.8919], ["O", 0.4129, 0.8209, 0.9297], ["P", 0.7052, 0.5314, 0.6346], ["O", 0.1256, 0.295, 0.9612], ["O", 0.7693, 0.655, 0.8818], ["O", 0.481, 0.6349, 0.763]]}, "definitions": "The barrier for holes is the channel's valence edge less the insulator's, and that for electrons is the insulator's conduction edge less the channel's. By our own rule, the glass's valence edge passes over one filled level for every 20 anions, which in oxides usually puts it 0.2 to 0.7 eV under the highest, and with nitrogen can put it further. Its conduction edge passes over up to as many empty levels that are spread over fewer than ten atoms.", "run_times": ["r²SCAN and HSE06 on the channel's crystal (4 atoms): 11 s on 16 vCPUs (Intel Xeon).", "melt, quench and vibrations of the glass with PET-MAD, 6 runs (105 atoms): 1,913 to 1,965 s each on 4 vCPUs (AMD EPYC).", "r²SCAN relaxation of the glass in the DFT code, 6 runs (105 atoms): 298 to 914 s each on 16 vCPUs (AMD EPYC, Intel Xeon).", "levels of the glass in the DFT code, once with HSE06 and twice with dielectric-dependent PBE0, 6 runs (105 atoms): 235 to 437 s each on 16 vCPUs (AMD EPYC, Intel Xeon).", "melt and quench of the insulator on the channel with PET-MAD, 10 runs (282 atoms): 1,233 to 5,911 s each on 16 vCPUs (AMD EPYC).", "r²SCAN relaxation of the stack in the DFT code, 10 runs (372 atoms): 541 to 1,121 s each on 16 vCPUs (AMD EPYC, Intel Xeon)."]}